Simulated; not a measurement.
{"formula": "SrAu2(SO4)4", "space_group": "Fddd", "property": "band gap under pressure", "method": {"name": "r²SCAN, from cells of slightly less and more volume with the shape and atoms relaxed, at 0 K", "program": "dft", "known_error": "In our tests of r²SCAN on nine mostly stiff crystals without moments, the gap's dE/d ln V was on average 1.0 eV from the measured one and its dE/dP 7 meV per GPa, though a soft crystal's error per GPa can be many times that."}, "notes": ["The slopes leave out spin–orbit coupling, which can change them.", "The remaining notes are on the crystal's structure and ground state.", "In our tests on compounds of Rh, Ir, Pd, Pt or Au with oxygen or a halogen, the gap in r²SCAN was typically 30 to 50% narrower than HSE06's, which may itself be too wide."], "caution": "Some of these results are doubtful; see the notes after them.", "structure": {"origin_choice": 2, "cell": {"a": 9.839, "b": 15.754, "c": 19.2}, "sites": [["Sr", "8a", 0.125, 0.125, 0.125], ["Au", "16d", 0.5, 0.5, 0.5], ["S", "32h", 0.0483, 0.3054, 0.9897], ["O", "32h", 0.0268, 0.3674, 0.7127], ["O", "32h", 0.0734, 0.0134, 0.2127], ["O", "32h", 0.0831, 0.0383, 0.6992], ["O", "32h", 0.1011, 0.3224, 0.3127]], "relaxed_in": "r²SCAN", "starting_structure": "a calculated one from the Materials Cloud three-dimensional crystals database, as copied in the data set Massive Atomic Diversity"}, "values": {"gap_slope_with_pressure_meV_per_GPa": 20.4, "gap_slope_with_log_volume_eV": -0.64, "least_direct_gap_slope_with_log_volume_eV": -0.61, "hydrostatic_bulk_modulus_GPa": 31.6}, "ground_state": {"method": "r²SCAN", "program": "dft", "energy_above_hull_meV_per_atom": 0, "band_gap_eV": 2.21, "band_gap_with_spin_orbit_eV": 2.27, "magnetic_order": "none"}, "notes_on_the_results": {"notes": ["With 2% less and more volume (steps of 0.02 in ln V), and the shape and atoms relaxed, the pressure changes by +0.68 and −0.59 GPa, which is a bulk modulus of 31.6 GPa. Each 1% of volume changes a by 0.20%, b by 0.05% and c by 0.75%.", "The r²SCAN gap changes by +13 meV when squeezed and by −13 meV when stretched, so dE/d ln V is −0.64 eV and dE/dP is 20.4 meV per GPa.", "The least direct gap changes by +12 meV when squeezed and by −12 meV when stretched, so its dE/d ln V is −0.61 eV and its dE/dP is 19.2 meV per GPa.", "Its elastic constants didn't settle whether the structure is mechanically stable, and these results are for it with its symmetry kept.", "A slope of under 1 eV in the volume is within the method's error, so even its sign is unsure."]}, "run_times": {"this_property": ["r²SCAN relaxation in a fixed cell, 6 runs (46 atoms, 63 k-points): from 31 s (2 steps) to 75 s (7 steps) on 16 vCPUs (AMD EPYC), summing to 5.3 min.", "r²SCAN single point with band energies, 3 runs (46 atoms, 16 k-points, bands at 13 k-points): 16 to 21 s each on 16 vCPUs (AMD EPYC), summing to 54 s.", "Together these used 99 vCPU-minutes."]}}